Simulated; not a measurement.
{"formula": "Mg3Ag", "space_group": "Pmmn", "property": "optical response and colour of a metal", "method": {"name": "r²SCAN", "program": "dft", "known_error": "In our tests on 21 metals, its reflectance near 633 nm missed the measured one by 4 percentage points in the median, but by 19 to 28 in copper, TiN and AuAl₂, and in an earlier test by 38 in VN."}, "notes": ["The spectrum is that of independent particles, without local fields or spin–orbit coupling. The free electrons' damping isn't calculated, but taken as 0.1 eV. The transitions between bands are smeared by 0.1 eV, and their lifetimes, which would smooth peaks and dips, are left out.", "A reflectance is a flat surface's at normal incidence, and the colour is that of its mirror reflection in daylight. They and ε are means over polarisations. The film is free-standing and has that mean ε, and the sunlight is AM1.5G. The sphere is far smaller than the wavelength, and a value for a range is a mean over photon energy.", "r²SCAN puts the filled d bands of Ag too high, so any transitions from them begin too low, in a true metal by some tenths of an eV.", "The lowest plasmon is taken as the first energy at which ε₁ rises through zero with an ε₂ under 2, or under 5 if that zero is sharp. The strongest peak of energy loss can lie far higher. Over 8 eV ε₁ often grazes zero, so the plasmon can be many eV wide, and another zero could have counted. Its energy hasn't been tested against measurement."], "structure": {"origin_choice": 2, "cell": {"a": 4.854, "b": 6.095, "c": 5.353}, "sites": [["Mg", "2a", 0.25, 0.25, 0.1428], ["Mg", "4e", 0.25, 0.5004, 0.6676], ["Ag", "2b", 0.25, 0.75, 0.1783]], "relaxed_in": "r²SCAN", "starting_structure": "a calculated one from the Open Quantum Materials Database"}, "values": {"unscreened_plasma_energy_of_free_electrons_eV": 7.12, "polarisation_of_plasmon_and_onset": "none, as they are those of the mean ε", "lowest_plasmon_eV": 10.91, "interband_onset_eV": null, "reflectance_percent": {"450 nm": 83, "550 nm": 81, "633 nm": 81, "650 nm": 81}, "permittivity_at_633_nm": {"ε1": -28, "ε2": 22}, "interband_ε2": {"0.5 eV": 32, "0.75 eV": 14, "1 eV": 15, "1.25 eV": 26, "1.5 eV": 56, "2 eV": 20, "3 eV": 4.9, "5 eV": 0.98}, "plasmonic_quality_−ε1/ε2_at_633_nm": 1.3, "colour_CIELAB": {"L*": 92, "a*": 1, "b*": -1, "C*": 2}, "sunlight_absorbed_by_an_opaque_piece_percent": 20, "daylight_through_a_10_nm_film_percent": 18, "width_of_hyperbolic_range_eV": 0.0, "absorption_of_a_small_sphere_in_water_um2_per_um3": {"400 to 700 nm": 7.8, "700 to 1350 nm": 3.1}, "mean_interband_ε2_from_800_to_2500_nm": 26}, "ground_state": {"method": "r²SCAN", "program": "dft", "energy_above_hull_meV_per_atom": 24, "magnetic_order": "none"}, "notes_on_the_results": {"notes": ["The free electrons' plasma energy is 7.12 eV (7.1 along a, 7.2 along b and 7.1 along c). The mean ε₁ first rises through zero at 1.27 eV, but with an ε₂ of 31 that is too damped to count as a plasmon. The lowest zero that is sharp, or has little loss, is the plasmon at 10.91 eV.", "Up to 8 eV, the mean ε₂ of the transitions between bands has local peaks of 56 at 1.5 eV and 1.3 at 5.4 eV. It is already over 1 at 0.3 eV, the lowest energy that is looked at, so no onset is given. A clear window, in which it stays under 1 just above the plasmon, is looked for only where the plasmon lies under 5 eV.", "At 633 nm, depending on the polarisation, it reflects 78% along a, 84% along b and 82% along c, a contrast of 6 points.", "Between 0.5 and 5 eV, a small sphere of it in water absorbs with its most prominent peak at 4.95 eV, where its cross-section for each volume is 517 μm² per μm³ and ε is −3.5 + 0.97i. The sphere's plasmon needs ε₁ near −3.5 and a small ε₂.", "From 1.21 eV to 1.42 eV, ε₁ is negative for one polarisation and positive for another. But to count as hyperbolic it has to be larger in size than ε₂ in both, and no such range is 0.05 eV wide. Within that stretch it comes nearest at 1.28 eV, where ε is 7.0 + 34i along a, −6.3 + 30i along b and 1.3 + 30i along c.", "The remaining notes are on the crystal's structure and ground state.", "Another structure of this formula, one built by analogy with a form of Mg₃Au, in space group P-3c1, lies 18 meV per atom below the crystal."]}, "run_times": {"this_property": ["r²SCAN single point with independent-particle optics (8 atoms, 360 k-points, 180-point k-mesh for the optics, 96 bands, k·p interpolation between the k-points): 89 s on 4 vCPUs (Intel Xeon)."]}}